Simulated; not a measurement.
{"material": "Co₃B on 4H-SiC(000-1)", "family": "contacts to silicon carbide", "design": {"semiconductor": "4H-SiC", "face": "(000-1)", "contact": "Co3B"}, "name": "Co₃B on 4H-SiC(000-1)", "semiconductor": "4H-SiC", "semiconductor_face": "(000-1)", "contact": "Co3B", "contact_structure": "relaxed from COD 1008999", "contact_space_group": "Pnma", "spin": "collinear, started from parallel moments", "terminating_element": null, "segregated_element": null, "method": "Periodic cells of alternating semiconductor and contact, each with two interfaces and its own orientation of the contact, which takes the strain. The learned potential PET-MAD chose each cell's endings and arrangement. Our DFT code then relaxed all but the semiconductor's middle in r²SCAN (PAW, 480 eV). A barrier joins r²SCAN's Fermi level to the bulk's HSE06 band edges through the electrostatic potential in that middle, with spin–orbit coupling in the valence edge. It is the named face's, and the interface energy is the mean of that face's and the opposite one's. The interface energy is against the bulk semiconductor and the strained contact, whose strain energy is r²SCAN's, at the chemical potentials given, which are in the middle of any range that is left free, and against the pure element for any added atoms. What any stress in that crystal adds to their difference is taken out. The comparison with measurements doesn't test that strain energy. The interface energy with no reservoir has each cell at the potentials that favour it least, of those that the two crystals allow. A relaxation has settled once its forces are under 0.12 eV/Å and the next step promises under 0.03 eV, or once they are under 0.35 eV/Å and two steps have gained under 0.03 eV.", "check_against_measurements": {"summary": "This method failed its comparison with measurements on such contacts. Against 8 published barriers of cleanly laid or reacted contacts on bare 6H-SiC, it was 0.39 eV off (root mean square), and 0.18 eV too high on average. Seven more, on oxygen-covered 3C-SiC, were 0.71 eV too low. Over all 15, the difference between two contacts was 0.51 eV off, which is worse than the 0.41 eV of predicting none, and had the right sign in only 12 of 23 pairs that differ by 0.2 eV or more. Most compounds, and interface energies, are unchecked. The calculated gaps are 0.11 to 0.14 eV under the measured ones in Hara's thesis (Kyoto University). So these values are this method's, and aren't known to be a real contact's.", "properties": {}}, "notes": ["on this polar face the barrier is rough, as the potential's slope in the semiconductor's middle is followed in a straight line to the face", "every interface is clean and at 0 K; the search lets the outer 3 to 4 Å of each crystal mix, which for a reactive metal can take up most or all of the contact, as that may be only 11 Å thick", "the search is short and can miss the lowest arrangement, and the barriers have no image lowering or band bending", "the k-mesh is shifted to leave out the zone's centre, so states at a band's very edge aren't sampled; a negative barrier means that the Fermi level lies in the band, and its size is rough", "VASP supplied the band edges' small steps from the k-mesh to the true extrema, and the spin–orbit shift", "the search could add or remove outer atoms, so the element that meets the contact needn't be the one that usually ends this face"], "electron_barrier_eV": 1.18, "hole_barrier_eV": 1.96, "hse06_band_gap_eV": 3.14, "interface_energy_J_per_m2": 1.69, "interface_energy_with_no_reservoir_J_per_m2": 2.14, "values_are": "means over the cells", "cells_without_a_result": 0, "barrier_standard_error_eV": 0.42, "barrier_standard_error_is": "from these cells' scatter", "chemical_potentials_against_the_elements_eV": {"Si": -0.36, "C": -0.36, "Co": -0.09, "B": -0.26}, "cells": [{"contact_face": "(001)", "contact_strains_percent": [4.2, -6.4], "area_angstrom2": 32.8, "formula": "C32B15Co38Si36", "electron_barrier_eV": 0.76, "hole_barrier_eV": 2.38, "interface_energy_J_per_m2": 1.62, "rough_electron_barrier_at_the_opposite_face_eV": 1.27, "k_mesh": [6, 4, 1], "largest_force_eV_per_angstrom": 0.085, "relaxation_settled": true, "thickest_mixed_layer_angstrom": 0.0, "contact_atoms": 53, "contact_atoms_over_3.6_angstrom_from_the_semiconductors": 36, "structure_from_the_learned_potential": {"lattice_angstrom": [[4.614, 2.664, 0.0], [-3.076, 5.327, 0.0], [-0.932, -2.313, 36.1]], "species": ["Co", "Co", "Co", "B", "B", "Co", "Co", "Co", "B", "B", "Co", "Co", "Si", "Si", "Si", "Si", "C", "C", "C", "C", "Si", "Si", "Si", "Si", "C", "C", "C", "C", "Si", "Si", "Si", "Si", "C", "C", "C", "C", "Si", "Si", "Si", "Si", "C", "C", "C", "C", "Si", "Si", "Si", "Si", "C", "C", "C", "C", "Si", "Si", "Si", "Si", "C", "C", "C", "C", "Si", "Si", "Si", "Si", "C", "C", "C", "C", "Si", "Si", "Si", "Si", "C", "C", "C", "C", "Si", "Si", "Si", "Si", "B", "Co", "Co", "Co", "Co", "B", "B", "Co", "Co", "Co", "Co", "Co", "B", "B", "Co", "Co", "Co", "Co", "Co", "Co", "B", "B", "Co", "Co", "Co", "Co", "Co", "Co", "B", "B", "Co", "Co", "Co", "Co", "Co", "Co", "B", "B", "Co", "Co", "Co"], "cartesian_positions_angstrom": [[1.241, 5.664, -14.251], [2.448, 3.573, -14.251], [-2.917, 5.421, -14.024], [0.468, 3.824, -13.669], [0.03, 7.122, -13.339], [-1.195, 2.864, -13.191], [-0.541, 5.286, -12.666], [1.231, 2.222, -12.663], [1.666, 4.513, -12.58], [-2.389, 5.725, -12.216], [3.317, 3.408, -11.923], [1.529, 6.491, -11.924], [-1.506, 2.685, -10.514], [1.499, 2.609, -10.44], [-0.07, 5.326, -10.441], [-3.025, 5.358, -10.209], [3.053, 3.566, -9.807], [1.536, 6.193, -9.805], [-0.007, 3.551, -9.789], [-1.514, 6.232, -9.638], [-0.009, 3.55, -7.898], [3.07, 3.562, -7.891], [1.542, 6.209, -7.89], [-1.527, 6.225, -7.806], [1.531, 4.438, -7.274], [0.019, 7.117, -7.25], [-0.012, 1.784, -7.248], [-1.54, 4.43, -7.247], [0.009, 7.11, -5.35], [-0.006, 1.781, -5.352], [1.536, 4.44, -5.361], [-1.537, 4.434, -5.351], [1.54, 6.213, -4.722], [1.539, 0.89, -4.73], [3.073, 3.556, -4.722], [0.002, 3.553, -4.723], [1.538, 6.215, -2.832], [1.538, 0.888, -2.832], [3.076, 3.552, -2.832], [0.0, 3.552, -2.832], [3.076, 5.327, -2.209], [0.0, 5.327, -2.209], [0.0, 0.0, -2.209], [1.538, 2.664, -2.209], [3.076, 5.327, -0.315], [0.0, 5.327, -0.315], [0.0, 0.0, -0.315], [1.538, 2.664, -0.315], [1.538, 6.215, 0.315], [1.538, 0.888, 0.315], [3.076, 3.552, 0.315], [0.0, 3.552, 0.315], [1.538, 6.215, 2.203], [1.538, 0.888, 2.203], [3.076, 3.552, 2.203], [0.0, 3.552, 2.203], [0.0, 7.103, 2.826], [0.0, 1.776, 2.826], [1.538, 4.44, 2.826], [-1.538, 4.44, 2.826], [0.002, 7.106, 4.726], [-0.004, 1.773, 4.704], [1.541, 4.44, 4.726], [-1.541, 4.437, 4.707], [1.545, 6.219, 5.372], [1.526, 0.883, 5.337], [3.087, 3.558, 5.377], [-0.009, 3.542, 5.337], [1.512, 0.878, 7.205], [-0.02, 3.531, 7.205], [1.554, 6.223, 7.262], [3.102, 3.565, 7.274], [-0.017, 5.315, 7.764], [1.545, 2.665, 7.785], [-1.538, 2.672, 7.957], [-3.067, 5.32, 7.957], [-0.08, 5.283, 9.571], [1.559, 2.677, 9.608], [-1.559, 2.736, 9.92], [-3.023, 5.272, 9.92], [3.123, 3.58, 10.938], [1.215, 4.366, 10.998], [-0.225, 6.862, 11.0], [0.258, 1.925, 11.113], [-1.34, 4.552, 11.249], [1.595, 6.251, 11.693], [2.165, 3.028, 12.35], [4.238, 2.715, 12.507], [2.93, 4.977, 12.506], [0.401, 3.448, 13.155], [1.645, 1.294, 13.159], [0.908, 5.856, 13.582], [-0.254, 1.633, 13.827], [-0.824, 4.855, 13.908], [2.643, 3.304, 14.379], [-1.488, 3.093, 14.69], [-2.681, 5.161, 14.692], [-0.656, 6.349, 15.42], [0.554, 4.253, 15.419], [0.148, 1.865, 15.829], [1.401, 6.14, 15.707], [1.814, 2.826, 16.246], [-1.597, 4.408, 16.752], [2.553, 4.632, 16.705], [3.748, 2.564, 16.706], [0.457, 3.421, 17.694], [1.649, 1.353, 17.694], [0.769, 5.775, 17.668], [-0.408, 1.544, 17.892], [-0.806, 4.865, 18.621], [2.627, 3.296, 18.815], [-1.668, 2.99, 18.809], [-2.86, 5.057, 18.81], [-0.353, 6.503, 19.786], [0.841, 4.438, 19.787], [0.383, 2.0, 19.782], [1.592, 6.25, 20.253], [1.992, 2.929, 20.767], [-1.358, 4.546, 20.703], [2.84, 4.806, 21.052], [4.04, 2.725, 21.053]]}, "structure_relaxed_in_r2scan": {"lattice_angstrom": [[4.614, 2.664, 0.0], [-3.076, 5.327, 0.0], [-0.855, -2.269, 36.48]], "species": ["Co", "Co", "Co", "B", "B", "Co", "Co", "Co", "B", "B", "Co", "Co", "Si", "Si", "Si", "Si", "C", "C", "C", "C", "Si", "Si", "Si", "Si", "C", "C", "C", "C", "Si", "Si", "Si", "Si", "C", "C", "C", "C", "Si", "Si", "Si", "Si", "C", "C", "C", "C", "Si", "Si", "Si", "Si", "C", "C", "C", "C", "Si", "Si", "Si", "Si", "C", "C", "C", "C", "Si", "Si", "Si", "Si", "C", "C", "C", "C", "Si", "Si", "Si", "Si", "C", "C", "C", "C", "Si", "Si", "Si", "Si", "B", "Co", "Co", "Co", "Co", "B", "B", "Co", "Co", "Co", "Co", "Co", "B", "B", "Co", "Co", "Co", "Co", "Co", "Co", "B", "B", "Co", "Co", "Co", "Co", "Co", "Co", "B", "B", "Co", "Co", "Co", "Co", "Co", "Co", "B", "B", "Co", "Co", "Co"], "cartesian_positions_angstrom": [[1.213, 5.668, -14.356], [2.438, 3.544, -14.356], [-2.932, 5.411, -14.144], [0.438, 3.805, -13.781], [0.021, 7.116, -13.329], [-1.241, 2.836, -13.245], [-0.532, 5.286, -12.704], [1.235, 2.224, -12.704], [1.564, 4.455, -12.675], [-2.371, 5.734, -12.256], [3.331, 3.445, -11.984], [1.573, 6.489, -11.984], [-1.513, 2.679, -10.467], [1.497, 2.612, -10.461], [-0.065, 5.318, -10.461], [-3.038, 5.35, -10.236], [3.045, 3.555, -9.785], [1.526, 6.187, -9.785], [-0.002, 3.551, -9.786], [-1.519, 6.227, -9.662], [-0.006, 3.548, -7.896], [3.067, 3.557, -7.884], [1.537, 6.205, -7.884], [-1.529, 6.221, -7.824], [1.53, 4.435, -7.257], [0.013, 7.111, -7.241], [-0.011, 1.778, -7.242], [-1.542, 4.429, -7.242], [0.006, 7.107, -5.349], [-0.006, 1.778, -5.353], [1.534, 4.437, -5.357], [-1.539, 4.433, -5.353], [1.538, 6.212, -4.717], [1.538, 0.888, -4.724], [3.074, 3.554, -4.717], [-0.0, 3.552, -4.717], [1.538, 6.215, -2.832], [1.538, 0.888, -2.832], [3.076, 3.552, -2.832], [0.0, 3.552, -2.832], [3.076, 5.327, -2.209], [0.0, 5.327, -2.209], [0.0, 0.0, -2.209], [1.538, 2.664, -2.209], [3.076, 5.327, -0.315], [0.0, 5.327, -0.315], [0.0, 0.0, -0.315], [1.538, 2.664, -0.315], [1.538, 6.215, 0.315], [1.538, 0.888, 0.315], [3.076, 3.552, 0.315], [0.0, 3.552, 0.315], [1.538, 6.215, 2.203], [1.538, 0.888, 2.203], [3.076, 3.552, 2.203], [0.0, 3.552, 2.203], [0.0, 7.103, 2.826], [0.0, 1.776, 2.826], [1.538, 4.44, 2.826], [-1.538, 4.44, 2.826], [0.0, 7.106, 4.729], [-0.004, 1.774, 4.705], [1.54, 4.439, 4.729], [-1.542, 4.437, 4.708], [1.544, 6.219, 5.367], [1.525, 0.885, 5.332], [3.087, 3.558, 5.373], [-0.009, 3.543, 5.332], [1.515, 0.881, 7.206], [-0.018, 3.536, 7.206], [1.552, 6.224, 7.264], [3.099, 3.566, 7.277], [-0.02, 5.317, 7.76], [1.541, 2.666, 7.781], [-1.535, 2.678, 7.945], [-3.062, 5.324, 7.945], [-0.079, 5.283, 9.573], [1.555, 2.674, 9.606], [-1.54, 2.749, 9.92], [-3.004, 5.284, 9.92], [3.109, 3.571, 10.929], [1.235, 4.38, 10.973], [-0.204, 6.871, 10.973], [0.237, 1.914, 11.097], [-1.331, 4.56, 11.271], [1.629, 6.269, 11.587], [2.148, 3.017, 12.313], [4.207, 2.728, 12.536], [2.927, 4.944, 12.536], [0.391, 3.443, 13.169], [1.638, 1.282, 13.169], [0.87, 5.831, 13.525], [-0.259, 1.628, 13.826], [-0.876, 4.823, 13.91], [2.633, 3.297, 14.503], [-1.514, 3.076, 14.726], [-2.707, 5.144, 14.726], [-0.606, 6.336, 15.497], [0.569, 4.3, 15.497], [0.182, 1.882, 15.829], [1.436, 6.158, 15.819], [1.837, 2.838, 16.379], [-1.56, 4.428, 16.889], [2.59, 4.65, 16.817], [3.783, 2.584, 16.817], [0.466, 3.429, 17.814], [1.663, 1.354, 17.814], [0.835, 5.811, 17.824], [-0.371, 1.563, 18.031], [-0.782, 4.878, 18.798], [2.623, 3.292, 19.002], [-1.623, 3.01, 18.992], [-2.819, 5.083, 18.992], [-0.328, 6.512, 19.986], [0.861, 4.453, 19.986], [0.402, 2.009, 19.942], [1.614, 6.261, 20.437], [2.027, 2.948, 20.997], [-1.317, 4.568, 21.003], [2.867, 4.837, 21.307], [4.083, 2.73, 21.307]]}}, {"contact_face": "(010)", "contact_strains_percent": [4.2, -6.9], "area_angstrom2": 65.5, "formula": "C72B26Co71Si80", "electron_barrier_eV": 1.6, "hole_barrier_eV": 1.53, "interface_energy_J_per_m2": 1.75, "rough_electron_barrier_at_the_opposite_face_eV": 1.13, "k_mesh": [6, 2, 1], "largest_force_eV_per_angstrom": 0.067, "relaxation_settled": true, "thickest_mixed_layer_angstrom": 0.0, "contact_atoms": 97, "contact_atoms_over_3.6_angstrom_from_the_semiconductors": 60, "structure_from_the_learned_potential": {"lattice_angstrom": [[4.614, 2.664, 0.0], [-6.152, 10.655, 0.0], [2.907, -1.055, 37.58]], "species": ["Co", "Co", "Co", "Co", "Co", "Co", "Co", "Co", "Co", "Co", "Co", "Co", "B", "B", "B", "Co", "Co", "Co", "B", "B", "Co", "Co", "Co", "B", "B", "Co", "Co", "Co", "Co", "Co", "Si", "Si", "Si", "Si", "Si", "Si", "Si", "Si", "C", "C", "C", "C", "C", "C", "C", "C", "Si", "Si", "Si", "Si", "Si", "Si", "Si", "Si", "C", "C", "C", "C", "C", "C", "C", "C", "Si", "Si", "Si", "Si", "Si", "Si", "Si", "Si", "C", "C", "C", "C", "C", "C", "C", "C", "Si", "Si", "Si", "Si", "Si", "Si", "Si", "Si", "C", "C", "C", "C", "C", "C", "C", "C", "Si", "Si", "Si", "Si", "Si", "Si", "Si", "Si", "C", "C", "C", "C", "C", "C", "C", "C", "Si", "Si", "Si", "Si", "Si", "Si", "Si", "Si", "C", "C", "C", "C", "C", "C", "C", "C", "Si", "Si", "Si", "Si", "Si", "Si", "Si", "Si", "C", "C", "C", "C", "C", "C", "C", "C", "Si", "Si", "Si", "Si", "Si", "Si", "Si", "Si", "C", "C", "C", "C", "C", "C", "C", "C", "Si", "Si", "Si", "Si", "Si", "Si", "Si", "Si", "C", "C", "C", "C", "C", "C", "C", "C", "Si", "Si", "Si", "Si", "Si", "Si", "Si", "Si", "Co", "Co", "B", "Co", "Co", "Co", "Co", "Co", "B", "B", "Co", "Co", "Co", "B", "Co", "Co", "B", "B", "B", "Co", "Co", "Co", "Co", "Co", "Co", "Co", "Co", "Co", "Co", "Co", "Co", "B", "B", "B", "Co", "Co", "Co", "B", "B", "B", "Co", "Co", "Co", "Co", "Co", "Co", "Co", "Co", "Co", "Co", "Co", "Co", "Co", "Co", "Co", "B", "B", "B", "Co", "Co", "Co", "Co", "Co", "Co", "B", "B", "B"], "cartesian_positions_angstrom": [[0.421, 6.787, -15.156], [-4.438, 9.801, -15.104], [-1.612, 10.36, -15.097], [-2.317, 6.239, -15.092], [-0.3, 2.716, -14.988], [2.427, 3.292, -14.975], [-2.781, 8.388, -14.348], [-2.07, 12.516, -14.295], [-0.6, 4.848, -14.288], [0.031, 8.882, -14.298], [1.288, 1.282, -14.216], [2.084, 5.461, -14.178], [0.6, 6.383, -13.225], [-1.491, 9.39, -13.173], [-5.101, 10.294, -13.143], [-3.103, 10.588, -13.133], [-0.25, 10.976, -13.093], [-1.173, 7.074, -13.106], [-3.167, 6.9, -13.08], [2.624, 2.276, -13.014], [3.748, 4.048, -12.885], [0.964, 3.42, -12.863], [-2.502, 5.021, -12.787], [-1.115, 3.425, -12.799], [-0.385, 5.118, -12.361], [-1.93, 12.264, -11.957], [-2.766, 8.527, -11.935], [0.002, 8.857, -11.88], [1.683, 5.474, -11.85], [1.45, 1.135, -11.816], [-3.12, 10.674, -10.532], [-0.043, 10.672, -10.522], [-2.993, 5.273, -10.486], [1.526, 2.846, -10.415], [-1.473, 7.882, -10.336], [-0.036, 5.266, -10.315], [-1.446, 2.618, -10.289], [-0.05, 0.155, -10.25], [-1.567, 11.568, -9.886], [-3.094, 8.883, -9.87], [0.031, 8.864, -9.804], [1.549, 6.185, -9.796], [1.542, 0.953, -9.757], [-1.536, 6.167, -9.702], [-0.008, 3.553, -9.643], [3.046, 3.581, -9.61], [-3.074, 8.882, -7.947], [-1.546, 11.559, -7.936], [0.018, 8.88, -7.921], [1.548, 0.918, -7.883], [1.54, 6.199, -7.873], [-1.541, 6.202, -7.84], [-0.005, 3.548, -7.79], [3.064, 3.561, -7.772], [-1.536, 9.775, -7.326], [-4.612, 9.772, -7.316], [-3.08, 7.119, -7.279], [0.006, 7.108, -7.271], [-3.066, 12.422, -7.241], [-1.556, 4.433, -7.222], [0.011, 1.771, -7.208], [1.525, 4.449, -7.197], [-3.068, 12.421, -5.345], [0.008, 1.773, -5.326], [-1.537, 9.77, -5.389], [-4.611, 9.765, -5.382], [0.002, 7.11, -5.36], [-3.079, 7.115, -5.369], [1.533, 4.448, -5.319], [-1.546, 4.441, -5.334], [-1.528, 11.538, -4.738], [1.545, 0.879, -4.724], [-0.001, 8.886, -4.74], [-3.073, 8.887, -4.744], [1.532, 6.223, -4.71], [-1.541, 6.225, -4.731], [3.076, 3.547, -4.716], [-0.005, 3.552, -4.71], [-1.538, 11.543, -2.832], [1.538, 0.888, -2.832], [0.0, 8.879, -2.832], [-3.076, 8.879, -2.832], [1.538, 6.215, -2.832], [-1.538, 6.215, -2.832], [3.076, 3.552, -2.832], [0.0, 3.552, -2.832], [0.0, 10.655, -2.209], [-3.076, 10.655, -2.209], [-3.076, 5.327, -2.209], [-1.538, 7.991, -2.209], [-1.538, 2.664, -2.209], [0.0, 5.327, -2.209], [0.0, 0.0, -2.209], [1.538, 2.664, -2.209], [0.0, 10.655, -0.315], [-3.076, 10.655, -0.315], [-3.076, 5.327, -0.315], [-1.538, 7.991, -0.315], [-1.538, 2.664, -0.315], [0.0, 5.327, -0.315], [0.0, 0.0, -0.315], [1.538, 2.664, -0.315], [-1.538, 11.543, 0.315], [1.538, 0.888, 0.315], [0.0, 8.879, 0.315], [-3.076, 8.879, 0.315], [1.538, 6.215, 0.315], [-1.538, 6.215, 0.315], [3.076, 3.552, 0.315], [0.0, 3.552, 0.315], [-1.538, 11.543, 2.203], [1.538, 0.888, 2.203], [0.0, 8.879, 2.203], [-3.076, 8.879, 2.203], [1.538, 6.215, 2.203], [-1.538, 6.215, 2.203], [3.076, 3.552, 2.203], [0.0, 3.552, 2.203], [-3.076, 12.431, 2.826], [0.0, 1.776, 2.826], [-1.538, 9.767, 2.826], [-4.614, 9.767, 2.826], [0.0, 7.103, 2.826], [-3.076, 7.103, 2.826], [1.538, 4.44, 2.826], [-1.538, 4.44, 2.826], [-3.082, 12.431, 4.723], [0.0, 1.778, 4.725], [-1.539, 9.764, 4.719], [-4.618, 9.767, 4.72], [0.005, 7.101, 4.723], [-3.076, 7.098, 4.72], [1.539, 4.439, 4.726], [-1.536, 4.438, 4.725], [-1.545, 11.541, 5.344], [1.532, 0.886, 5.361], [-0.001, 8.875, 5.356], [-3.08, 8.875, 5.341], [1.543, 6.213, 5.363], [-1.533, 6.215, 5.353], [3.078, 3.553, 5.356], [0.001, 3.554, 5.364], [-3.091, 8.872, 7.222], [-1.555, 11.533, 7.228], [-1.528, 6.22, 7.241], [3.084, 3.551, 7.247], [-0.006, 8.877, 7.247], [0.009, 3.557, 7.259], [1.553, 6.214, 7.258], [-4.622, 11.532, 7.257], [-0.019, 10.659, 7.845], [-3.082, 10.633, 7.854], [-3.058, 5.336, 7.859], [1.554, 2.668, 7.863], [-1.563, 7.994, 7.865], [-1.552, 13.292, 7.885], [0.01, 5.335, 7.89], [-1.524, 2.659, 7.897], [-0.056, 10.653, 9.734], [-3.03, 5.362, 9.748], [-3.11, 10.604, 9.748], [1.58, 2.674, 9.753], [-1.592, 8.008, 9.763], [-1.559, 13.259, 9.797], [0.034, 5.35, 9.798], [-1.497, 2.666, 9.81], [-0.009, 8.882, 10.263], [-4.62, 11.525, 10.279], [1.584, 6.268, 10.386], [0.058, 3.556, 10.389], [-1.492, 6.262, 10.429], [-3.185, 8.858, 10.44], [-1.603, 11.445, 10.444], [3.114, 3.555, 10.468], [0.042, 8.746, 12.086], [1.38, 1.059, 12.1], [1.437, 6.483, 12.26], [0.246, 3.243, 12.263], [-1.159, 6.62, 12.312], [-3.57, 8.825, 12.406], [-1.773, 11.099, 12.41], [3.484, 3.635, 12.415], [-1.629, 8.851, 13.478], [-5.335, 10.092, 13.501], [-1.796, 5.088, 13.505], [-3.104, 6.691, 13.526], [0.312, 5.085, 13.553], [2.806, 1.78, 13.568], [-1.562, 3.016, 13.587], [-0.363, 10.582, 14.75], [0.025, 8.449, 14.77], [1.236, 1.06, 14.781], [-3.241, 10.216, 14.788], [3.782, 3.588, 14.837], [0.73, 3.008, 14.828], [1.982, 4.573, 14.852], [1.478, 7.078, 14.848], [-1.08, 6.711, 14.882], [-1.965, 11.814, 14.876], [-2.975, 8.203, 14.896], [-1.042, 4.588, 15.002], [-5.346, 10.215, 16.022], [2.66, 1.683, 16.022], [-1.463, 8.804, 16.03], [-3.306, 6.644, 16.044], [0.54, 5.21, 16.059], [-1.375, 3.002, 16.074], [-3.732, 8.782, 16.826], [2.142, 3.739, 16.835], [0.392, 1.686, 16.836], [-1.863, 10.92, 16.828], [0.159, 7.364, 16.86], [-1.715, 5.188, 16.864], [-2.23, 9.364, 18.051], [1.915, 2.209, 18.084], [-0.19, 5.793, 18.051], [-0.193, 9.614, 18.052], [3.928, 2.518, 18.062], [1.847, 6.016, 18.067], [-5.245, 9.285, 18.055], [-1.152, 2.11, 18.045], [-3.208, 5.751, 18.066], [-1.951, 7.359, 18.054], [-3.987, 10.894, 18.062], [0.059, 3.788, 18.056], [-1.877, 10.909, 19.297], [2.198, 3.779, 19.292], [0.156, 7.342, 19.285], [-3.75, 8.783, 19.291], [0.377, 1.672, 19.295], [-1.71, 5.222, 19.289], [-3.354, 6.647, 20.048], [-5.384, 10.196, 20.092], [-1.277, 3.087, 20.01], [-1.491, 8.769, 20.042], [2.623, 1.655, 20.09], [0.549, 5.195, 20.048], [0.014, 8.277, 21.276], [-2.033, 11.849, 21.339], [2.08, 4.703, 21.253], [-3.27, 10.21, 21.311], [0.851, 3.065, 21.297], [-1.205, 6.633, 21.26], [-0.45, 10.6, 21.311], [3.691, 3.492, 21.297], [1.62, 7.04, 21.257], [-3.043, 8.208, 21.263], [1.114, 1.075, 21.34], [-0.963, 4.64, 21.275]]}, "structure_relaxed_in_r2scan": {"lattice_angstrom": [[4.614, 2.664, 0.0], [-6.152, 10.655, 0.0], [2.903, -1.05, 37.972]], "species": ["Co", "Co", "Co", "Co", "Co", "Co", "Co", "Co", "Co", "Co", "Co", "Co", "B", "B", "B", "Co", "Co", "Co", "B", "B", "Co", "Co", "Co", "B", "B", "Co", "Co", "Co", "Co", "Co", "Si", "Si", "Si", "Si", "Si", "Si", "Si", "Si", "C", "C", "C", "C", "C", "C", "C", "C", "Si", "Si", "Si", "Si", "Si", "Si", "Si", "Si", "C", "C", "C", "C", "C", "C", "C", "C", "Si", "Si", "Si", "Si", "Si", "Si", "Si", "Si", "C", "C", "C", "C", "C", "C", "C", "C", "Si", "Si", "Si", "Si", "Si", "Si", "Si", "Si", "C", "C", "C", "C", "C", "C", "C", "C", "Si", "Si", "Si", "Si", "Si", "Si", "Si", "Si", "C", "C", "C", "C", "C", "C", "C", "C", "Si", "Si", "Si", "Si", "Si", "Si", "Si", "Si", "C", "C", "C", "C", "C", "C", "C", "C", "Si", "Si", "Si", "Si", "Si", "Si", "Si", "Si", "C", "C", "C", "C", "C", "C", "C", "C", "Si", "Si", "Si", "Si", "Si", "Si", "Si", "Si", "C", "C", "C", "C", "C", "C", "C", "C", "Si", "Si", "Si", "Si", "Si", "Si", "Si", "Si", "C", "C", "C", "C", "C", "C", "C", "C", "Si", "Si", "Si", "Si", "Si", "Si", "Si", "Si", "Co", "Co", "B", "Co", "Co", "Co", "Co", "Co", "B", "B", "Co", "Co", "Co", "B", "Co", "Co", "B", "B", "B", "Co", "Co", "Co", "Co", "Co", "Co", "Co", "Co", "Co", "Co", "Co", "Co", "B", "B", "B", "Co", "Co", "Co", "B", "B", "B", "Co", "Co", "Co", "Co", "Co", "Co", "Co", "Co", "Co", "Co", "Co", "Co", "Co", "Co", "Co", "B", "B", "B", "Co", "Co", "Co", "Co", "Co", "Co", "B", "B", "B"], "cartesian_positions_angstrom": [[0.396, 6.807, -15.241], [-4.412, 9.766, -15.214], [-1.62, 10.387, -15.219], [-2.344, 6.156, -15.159], [-0.268, 2.662, -15.123], [2.414, 3.327, -15.065], [-2.647, 8.393, -14.483], [-2.048, 12.539, -14.446], [-0.581, 4.822, -14.409], [0.018, 8.905, -14.428], [1.399, 1.287, -14.383], [2.166, 5.504, -14.339], [0.596, 6.154, -13.336], [-1.453, 9.4, -13.186], [-5.17, 10.374, -13.234], [-3.081, 10.51, -13.208], [-0.216, 11.067, -13.204], [-1.124, 7.025, -13.079], [-3.152, 6.888, -13.196], [2.626, 2.258, -13.078], [3.82, 4.054, -12.956], [0.942, 3.326, -12.9], [-2.603, 4.971, -12.887], [-1.158, 3.437, -12.76], [-0.413, 5.026, -12.375], [-1.976, 12.282, -12.017], [-2.773, 8.449, -11.974], [0.021, 8.961, -11.901], [1.686, 5.39, -11.888], [1.489, 1.065, -11.85], [-3.096, 10.683, -10.488], [-0.015, 10.677, -10.465], [-3.013, 5.279, -10.496], [1.535, 2.856, -10.467], [-1.465, 7.9, -10.336], [-0.058, 5.259, -10.348], [-1.452, 2.621, -10.302], [-0.036, 0.132, -10.262], [-1.54, 11.569, -9.855], [-3.069, 8.897, -9.847], [0.042, 8.867, -9.79], [1.532, 6.188, -9.804], [1.553, 0.959, -9.761], [-1.541, 6.174, -9.714], [-0.006, 3.549, -9.659], [3.062, 3.58, -9.629], [-3.07, 8.881, -7.93], [-1.542, 11.555, -7.917], [0.019, 8.879, -7.911], [1.546, 0.919, -7.888], [1.537, 6.194, -7.885], [-1.542, 6.2, -7.85], [-0.002, 3.54, -7.809], [3.067, 3.556, -7.789], [-1.532, 9.771, -7.303], [-4.608, 9.775, -7.302], [-3.076, 7.113, -7.268], [0.006, 7.103, -7.267], [-3.067, 12.423, -7.236], [-1.552, 4.428, -7.229], [0.008, 1.769, -7.207], [1.527, 4.442, -7.204], [-3.072, 12.421, -5.346], [0.006, 1.772, -5.33], [-1.537, 9.769, -5.379], [-4.612, 9.766, -5.378], [0.003, 7.106, -5.361], [-3.078, 7.11, -5.366], [1.533, 4.445, -5.326], [-1.548, 4.436, -5.341], [-1.53, 11.54, -4.733], [1.543, 0.88, -4.719], [-0.001, 8.882, -4.736], [-3.074, 8.884, -4.738], [1.532, 6.219, -4.71], [-1.54, 6.219, -4.729], [3.075, 3.546, -4.715], [-0.005, 3.551, -4.71], [-1.538, 11.543, -2.832], [1.538, 0.888, -2.832], [0.0, 8.879, -2.832], [-3.076, 8.879, -2.832], [1.538, 6.215, -2.832], [-1.538, 6.215, -2.832], [3.076, 3.552, -2.832], [0.0, 3.552, -2.832], [0.0, 10.655, -2.209], [-3.076, 10.655, -2.209], [-3.076, 5.327, -2.209], [-1.538, 7.991, -2.209], [-1.538, 2.664, -2.209], [0.0, 5.327, -2.209], [0.0, 0.0, -2.209], [1.538, 2.664, -2.209], [0.0, 10.655, -0.315], [-3.076, 10.655, -0.315], [-3.076, 5.327, -0.315], [-1.538, 7.991, -0.315], [-1.538, 2.664, -0.315], [0.0, 5.327, -0.315], [0.0, 0.0, -0.315], [1.538, 2.664, -0.315], [-1.538, 11.543, 0.315], [1.538, 0.888, 0.315], [0.0, 8.879, 0.315], [-3.076, 8.879, 0.315], [1.538, 6.215, 0.315], [-1.538, 6.215, 0.315], [3.076, 3.552, 0.315], [0.0, 3.552, 0.315], [-1.538, 11.543, 2.203], [1.538, 0.888, 2.203], [0.0, 8.879, 2.203], [-3.076, 8.879, 2.203], [1.538, 6.215, 2.203], [-1.538, 6.215, 2.203], [3.076, 3.552, 2.203], [0.0, 3.552, 2.203], [-3.076, 12.431, 2.826], [0.0, 1.776, 2.826], [-1.538, 9.767, 2.826], [-4.614, 9.767, 2.826], [0.0, 7.103, 2.826], [-3.076, 7.103, 2.826], [1.538, 4.44, 2.826], [-1.538, 4.44, 2.826], [-3.082, 12.431, 4.724], [-0.0, 1.777, 4.724], [-1.54, 9.766, 4.722], [-4.62, 9.767, 4.722], [0.004, 7.103, 4.722], [-3.076, 7.102, 4.722], [1.538, 4.439, 4.724], [-1.536, 4.442, 4.723], [-1.546, 11.542, 5.349], [1.532, 0.886, 5.363], [-0.001, 8.877, 5.355], [-3.081, 8.878, 5.345], [1.543, 6.214, 5.357], [-1.533, 6.219, 5.351], [3.078, 3.554, 5.352], [-0.001, 3.553, 5.357], [-3.092, 8.878, 7.231], [-1.553, 11.534, 7.238], [-1.531, 6.225, 7.238], [3.082, 3.551, 7.242], [-0.006, 8.881, 7.25], [0.006, 3.557, 7.252], [1.549, 6.216, 7.251], [-4.622, 11.535, 7.262], [-0.016, 10.661, 7.856], [-3.083, 10.639, 7.867], [-3.057, 5.337, 7.854], [1.551, 2.675, 7.861], [-1.562, 7.999, 7.867], [-1.554, 13.296, 7.887], [0.004, 5.336, 7.876], [-1.528, 2.658, 7.881], [-0.044, 10.651, 9.75], [-3.036, 5.352, 9.743], [-3.109, 10.619, 9.769], [1.569, 2.686, 9.75], [-1.582, 8.008, 9.768], [-1.555, 13.274, 9.802], [0.019, 5.355, 9.78], [-1.508, 2.663, 9.791], [0.001, 8.876, 10.28], [-4.623, 11.549, 10.293], [1.573, 6.249, 10.368], [0.033, 3.568, 10.376], [-1.502, 6.26, 10.437], [-3.169, 8.864, 10.457], [-1.59, 11.458, 10.458], [3.11, 3.559, 10.475], [0.085, 8.668, 12.103], [1.36, 1.138, 12.111], [1.388, 6.456, 12.227], [0.153, 3.236, 12.234], [-1.148, 6.614, 12.317], [-3.523, 8.832, 12.419], [-1.721, 11.141, 12.415], [3.483, 3.626, 12.426], [-1.589, 8.872, 13.507], [-5.284, 10.134, 13.515], [-1.828, 5.099, 13.528], [-3.1, 6.696, 13.571], [0.3, 5.058, 13.591], [2.834, 1.724, 13.594], [-1.612, 3.062, 13.594], [-0.315, 10.653, 14.784], [0.029, 8.465, 14.717], [1.259, 1.068, 14.742], [-3.165, 10.177, 14.854], [3.744, 3.597, 14.867], [0.706, 2.997, 14.862], [1.967, 4.626, 14.888], [1.452, 7.053, 14.949], [-1.101, 6.706, 14.933], [-1.908, 11.885, 14.892], [-2.874, 8.153, 14.946], [-1.068, 4.595, 15.036], [-5.306, 10.242, 16.086], [2.666, 1.644, 16.098], [-1.382, 8.806, 16.12], [-3.4, 6.624, 16.162], [0.502, 5.148, 16.163], [-1.408, 3.01, 16.164], [-3.67, 8.805, 16.895], [2.175, 3.721, 16.915], [0.426, 1.719, 16.901], [-1.793, 10.926, 16.866], [0.186, 7.33, 16.976], [-1.725, 5.227, 16.956], [-2.19, 9.38, 18.163], [1.923, 2.21, 18.196], [-0.176, 5.765, 18.2], [-0.151, 9.614, 18.204], [3.959, 2.482, 18.161], [1.899, 6.002, 18.21], [-5.2, 9.28, 18.156], [-1.149, 2.064, 18.161], [-3.204, 5.716, 18.23], [-1.99, 7.381, 18.18], [-3.959, 10.912, 18.167], [0.022, 3.782, 18.182], [-1.817, 10.909, 19.463], [2.232, 3.754, 19.468], [0.186, 7.325, 19.467], [-3.704, 8.826, 19.468], [0.406, 1.696, 19.454], [-1.676, 5.248, 19.478], [-3.35, 6.651, 20.24], [-5.386, 10.214, 20.242], [-1.309, 3.06, 20.222], [-1.479, 8.735, 20.23], [2.642, 1.631, 20.241], [0.567, 5.152, 20.231], [0.039, 8.297, 21.512], [-1.996, 11.879, 21.549], [2.085, 4.69, 21.522], [-3.234, 10.209, 21.522], [0.852, 3.04, 21.522], [-1.157, 6.603, 21.515], [-0.452, 10.631, 21.522], [3.726, 3.524, 21.522], [1.587, 7.024, 21.466], [-3.02, 8.222, 21.481], [1.161, 1.063, 21.542], [-0.957, 4.626, 21.485]]}}], "notes_on_the_results": {"notes": ["the search could add or remove atoms at the chemical potentials given, as if from a reservoir, and the interface energy includes what that gained; had the two crystals been their only source, with pure elements left over, the same cells would give 2.14 J/m², or less if those elements reacted in turn", "the learned potential has no spin; in r²SCAN the moments were started parallel, and some may have turned over; no other start was tried, though another order may lie lower, and the real crystal may be antiferromagnetic or nonmagnetic"]}, "run_times": ["structure search with the learned potential PET-MAD, 3 runs (121 to 249 atoms): 600 to 1,153 s each on 16 vCPUs (AMD EPYC, Intel Xeon).", "r²SCAN relaxation in our DFT code, 2 runs (121 to 249 atoms): 1,149 to 3,795 s each on 16 vCPUs (Intel Xeon).", "r²SCAN single point in our DFT code (121 atoms): 3,530 s on 16 vCPUs (Intel Xeon).", "r²SCAN single point in our DFT code (249 atoms): 475 s on 60 vCPUs (Intel Xeon).", "r²SCAN relaxation of the bulk contact, strained and unstrained, in our DFT code, 2 runs (16 atoms): 224 to 856 s each on 4 vCPUs (AMD EPYC, Intel Xeon)."]}